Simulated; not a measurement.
{"molecule": "GeOCl", "what": "The cross section and rate for the ionisation of chlorooxogermanium by electrons, with its polarisability, in the gas", "formula": "ClGeO", "about": "Each species is calculated as one molecule in vacuum, in its lowest form found. Molecules are chosen to fill series, and some have never been made.", "series": ["The ions of MOCl, in the gas", "The ions of Ge(O)X, in the gas", "The ions of GeOClₙ, in the gas"], "method": {"structure": "The lowest form found of the neutral, a doublet, from starts that the learned potential OrbMol-v2 proposed. It was relaxed in ωB97X-D3(BJ), in PySCF.", "cross_section": "The binary-encounter-Bethe (BEB) model of Kim and Rudd (Phys. Rev. A 50, 3954), a formula with no fitted constant, on the binding and kinetic energies of Hartree–Fock orbitals from PySCF 2.15.1. Those are in def2-TZVP. The level with the largest share (93%) of the orbital that ωB97X-D3(BJ)'s ion lacks is moved to ωB97M-V's vertical ionisation energy, as is any that lies above that, and the others keep Hartree–Fock's energies, which are often too deep. The rates depend strongly on those levels, so they're rougher than the peak. It's the total over all the ions that a collision gives, but leaves out excitation followed by autoionisation. Orbitals of like energies are listed together. Atoms beyond Ne have that basis uncontracted, and SBKJC core potentials, after Huo and Kim (Chem. Phys. Lett. 319, 576). Ionisation from those cores is left out.", "on_G₀W₀'s_levels": "The same sum, on ωB97X-D3(BJ)'s orbitals in that basis, with their binding energies from PySCF's G₀W₀ (density-fitted, by analytic continuation), and with no level moved. Each estimates a band of the photoelectron spectrum, without spin–orbit coupling, though beyond about 20 eV a real band often breaks up into satellites. Levels that DFT puts deeper than 40 eV only keep DFT's energies, and are marked so. A level's make-up is Löwdin's, in the free atoms' orbitals. Each spin has levels of its own, which only roughly stand for the ion's multiplets.", "dipole_and_polarisability": "ωB97M-V without its VV10 term, in PySCF, with all electrons in x2c-TZVPPall and diffuse functions. The polarisability is the electronic part alone, from the dipole in small static fields."}, "checks_against_measurements": ["On 13 measured peak cross sections of main-group molecules (etchants, CO2 and halides of Si, Ga, Ge and Sn), BEB on Hartree–Fock's levels is off by a mean of 1.54 Å² (20.6%), and it misses the limits that were set beforehand (20% in values, 50% in their differences, and 85% of those with the right sign). Its mean signed error is -9.8%, and its largest is 3.71 Å². Its differences between related molecules are 38% off, and 10 of the 11 that are clearly not zero have the right sign. On those 13, BEB on G₀W₀'s levels is off by 22.7%, and misses the limits too. On 7 more (alcohols, oxides of nitrogen and C2H2), which are too few to judge, the two are off by 12.5% and 20.6%, or 16.1% and 19.5% with a rough value for SiMe4.", "The rates, and the cross sections away from the peak, aren't checked.", "On 240 measured photoelectron bands up to 20 eV, of 50 small closed-shell molecules with no metal (matched in order), G₀W₀ is off by a mean of 0.24 eV (1.6%) and at most 1.0 eV, which passes the limit of 3% that was set beforehand. On 58 measured first bands of closed shells, many with heavy atoms, G₀W₀ is off by a mean of 0.15 eV (1.3%) and at most 0.5 eV, which passes the limit of 3% that was set beforehand. Radicals' aren't checked.", "On 16 measured polarisabilities (of hydrides, halides, three metallocenes and OsO4), ωB97M-V is off by a mean of 0.31 Å³ (3.6%), which passes the limit of 6% that was set beforehand, as do its trends. It had no case like this one, so this counts as unchecked."], "doubts": ["Some of these results are doubtful; see the notes after them."], "vertical_ionisation_energy_eV": {"ωB97M-V": 10.51, "PBE0-D3(BJ)": 10.47, "r²SCAN-D4": 10.49, "B2GP-PLYP-D3(BJ)": 10.57, "CCSD(T)": 10.48}, "Hartree–Fock_orbitals_[binding_eV,kinetic_eV,electrons]": [[10.4, 22.2, 1, "moved to the ionisation energy"], [10.6, 22.6, 1], [13.1, 24.6, 2], [13.2, 22.7, 2], [14.5, 50.7, 1], [14.8, 38.0, 1], [15.7, 39.0, 1], [15.9, 58.5, 1], [17.9, 52.1, 1], [18.4, 34.8, 1], [19.8, 47.8, 1], [29.9, 14.6, 2], [33.7, 70.8, 1], [37.7, 78.4, 1], [561.1, 794.6, 2]], "BEB_cross_section_Å²": {"12 eV": 0.209, "15 eV": 0.934, "20 eV": 2.6, "30 eV": 4.92, "50 eV": 6.79, "70 eV": 7.17, "100 eV": 6.96, "200 eV": 5.49, "500 eV": 3.21, "1000 eV": 1.94}, "its_peak": {"eV": 73, "Å²": 7.18}, "BEB_rate_coefficient_for_Maxwellian_electrons_m³_per_s": {"kT = 2 eV": {"value": 1.4e-16, "with_the_methods'_highest_and_lowest_ionisation_energies": [1.4e-16, 1.4e-16]}, "kT = 3 eV": {"value": 1.3e-15, "with_the_methods'_highest_and_lowest_ionisation_energies": [1.3e-15, 1.3e-15]}, "kT = 5 eV": {"value": 9.1e-15, "with_the_methods'_highest_and_lowest_ionisation_energies": [9e-15, 9.1e-15]}, "kT = 10 eV": {"value": 4.9e-14, "with_the_methods'_highest_and_lowest_ionisation_energies": [4.9e-14, 4.9e-14]}}, "on_G₀W₀'s_levels": {"G₀W₀_levels_[binding_eV,kinetic_eV,electrons,make-up]": [[10.6, 30.8, 1, "29% Ge 4s, 28% Cl 3p"], [11.2, 43.3, 1, "59% O 2p"], [11.6, 48.7, 1, "71% O 2p, 22% Cl 3p"], [12.0, 47.5, 2, "60% O 2p, 36% Cl 3p"], [12.9, 27.3, 3, "67% Cl 3p"], [13.0, 37.4, 1, "50% Cl 3p, 37% O 2p"], [13.2, 31.9, 1, "54% Cl 3p, 30% O 2p"], [14.2, 45.5, 1, "54% O 2p, 32% Cl 3p"], [16.6, 25.7, 1, "36% Ge 4s, 32% Cl 3p"], [17.3, 26.1, 1, "40% Ge 4s, 26% Cl 3p"], [25.7, 15.8, 2, "84% Cl 3s"], [28.2, 70.2, 1, "76% O 2s"], [29.4, 73.9, 1, "79% O 2s"], [523.4, 793.9, 2, "100% O 1s", "DFT's"]], "BEB_cross_section_Å²": {"12 eV": 0.128, "15 eV": 1.14, "20 eV": 3.07, "30 eV": 5.66, "50 eV": 7.75, "70 eV": 8.16, "100 eV": 7.91, "200 eV": 6.23, "500 eV": 3.63, "1000 eV": 2.19}, "its_peak": {"eV": 72, "Å²": 8.17}, "BEB_rate_coefficient_for_Maxwellian_electrons_m³_per_s": {"kT = 2 eV": 1.5e-16, "kT = 3 eV": 1.5e-15, "kT = 5 eV": 1e-14, "kT = 10 eV": 5.6e-14}, "agreement": "Its first level, at 10.64 eV, is 1% above ωB97M-V's vertical ionisation energy. Its peak is 14% above that on Hartree–Fock's levels, and its rate at kT = 3 eV is 13% above theirs."}, "in_ωB97M-V": {"dipole_moment_D": 2.61, "mean_polarisability_Å³": 7.72}, "atoms_in_ωB97X-D3(BJ)_Å": "Ge 0.000 0.000 0.000; O 0.791 0.361 -1.411; Cl 0.949 -1.340 1.401", "notes_on_the_results": {"doubts": ["In ωB97M-V, GeOCl⁺ at the neutral's structure is a mixture of spins (⟨S²⟩ is 0.54, against 0.00 for a pure singlet), and no energy is corrected for that."]}, "run_times": ["ωB97X-D3(BJ) relaxations of a neutral species, with its vibrations, and its single points in four functionals and with spin–orbit coupling, and its ions at that structure, its Hartree–Fock orbitals and its dipole in small fields, in PySCF (3 atoms): 253 s on 4 vCPUs (AMD EPYC).", "ωB97X-D3(BJ) single points of a neutral and its cation, with the neutral's Hartree–Fock orbitals and G0W0 levels, in PySCF (3 atoms): 66 s on 4 vCPUs (AMD EPYC)."]}